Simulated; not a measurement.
{"formula": "MnPaF6", "space_group": "R-3", "property": "band gap", "method": {"name": "HSE06, without phonons or spin–orbit coupling", "program": "dft", "known_error": "We have no test on such magnets, and in our tests on four magnetic dioxides of actinides HSE06 missed the measured gap by 0.3 eV on average."}, "notes": ["The least direct gap is taken within one spin.", "Excitations within a partly filled d shell can absorb light far below this gap.", "Spin–orbit coupling, which is left out, splits a partly filled f shell, and may change this gap markedly.", "Coordinates of k are in the reciprocal axes of the conventional cell.", "The remaining notes are on the crystal's structure and ground state.", "Few compounds of Pa have been made, so a missing competing phase is likelier than usual.", "A partly filled 5f shell has several states in r²SCAN, and a calculation can end in one that is up to 0.1 eV per atom above the lowest, with another gap and another ranking of the magnetic orders.", "r²SCAN puts the filled 5f levels of protactinium too high and the empty ones too low, so the real gap may be much wider than r²SCAN's, as it was by 1.5 to 2 eV in our tests of three dioxides.", "r²SCAN+U can choose the wrong magnetic order, or give one to a crystal that really has none."], "caution": "The crystal's structure or ground state is in some doubt; see the notes after the results.", "structure": {"cell": {"a": 5.943, "c": 14.955}, "sites": [["Mn", "3a", 0, 0, 0], ["Pa", "3b", 0, 0, 0.5], ["F", "18f", 0.0079, 0.438, 0.7483]], "relaxed_in": "r²SCAN+U (U = 1.7 eV on Mn)", "starting_structure": "a calculated one from the Alexandria database"}, "values": {"band_gap_eV": 3.55, "gap_type": "indirect, but nearly direct", "valence_top_at": "zone-boundary point k = (0, 0.5, 1)", "conduction_bottom_at": "Γ", "least_direct_gap_eV": 3.57, "least_direct_gap_at": "Γ", "band_gap_with_spin_orbit_eV": null, "sizes_of_the_largest_moments_within_atomic_spheres_μB": {"Mn": 4.28, "Pa": 0.81}}, "ground_state": {"method": "r²SCAN+U", "program": "dft", "energy_above_hull_meV_per_atom": 32, "band_gap_eV": 1.75, "band_gap_with_spin_orbit_eV": 1.51, "magnetic_order": "ferromagnetic"}, "notes_on_the_results": {"notes": ["Both edges belong to the majority spin.", "HSE06 with spin–orbit coupling isn't set up here for magnets. The change that the coupling makes in r²SCAN+U would leave a gap of 3.30 eV, but what it does to this partly filled shell there needn't hold in HSE06.", "The remaining notes are on the crystal's structure and ground state.", "The ground state's moments on protactinium are the spins alone, without the orbital moments that spin–orbit coupling brings. The real moments on protactinium, and their order, may be quite different, or they may vanish."]}, "run_times": {"this_property": ["HSE06 single point, 2 runs (8 atoms, 4×4×4 k-mesh, spin-polarised): 30 to 66 s each on 16 vCPUs.", "PBEsol+U single point, 2 runs (8 atoms, 16 k-points, spin-polarised): 5 to 8 s each on 4 vCPUs (Intel Xeon).", "PBEsol+U search for the lowest filling of the orbitals (8 atoms, 16 k-points, spin-polarised, light settings): 32 s on 4 vCPUs (Intel Xeon).", "Together these used 29 vCPU-minutes."]}}